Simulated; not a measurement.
{"formula": "Ti4Pd3Pt", "space_group": "Pmmm", "property": "orbital make-up of the electronic states", "method": {"name": "r²SCAN, with Löwdin's projections of the states", "program": "our DFT code", "known_error": "In our tests on 61 crystals, our DFT code and VASP agreed within 0.05 eV on a centre and 1 point on a share nine times in ten, but another choice of orbitals often changes a share by 10 to 60% of itself, and typically moves a centre by 0.1 eV, or by 0.3 for an early metal's d and 0.7 for a metal's p."}, "notes": ["Our DFT code projects the states on free atoms' orbitals, made orthogonal by Löwdin's method, and our own script averages over energy, so counts and shares are approximate.", "A shell's centre is the mean energy of the middle 80% of its filled states, over all its element's atoms, and its marks are the means around their 10% and 90% points. Its count includes its share of the bonds, so a formally empty shell has one too.", "Energies are from the Fermi level, and states are counted down to −12 eV, or −17 for Ti 3d. A shell may have gaps between its marks, so its centre is a mean and needn't be a level. Weight in a distant band can pull a mark far out, and the centre too.", "Densities of states are of both spins, and are converged to about 5%, except beside narrow peaks and in dips. Those at the Fermi level are averaged over about 0.1 eV, so beside a steep edge they take in its tail.", "The rest of the states lies in shells that aren't named, such as most elements' outer s, or in no orbital, as between the atoms. Most metals' empty p shells aren't projected on, so their neighbours' counts and shares take in part of that weight.", "These states are calculated without spin–orbit coupling, which would split Pt 5d."], "caution": "The crystal's structure or ground state is in some doubt; see the notes after the results.", "values": {"filled_shells": {"Ti 3d": {"electrons_per_atom": 2.8, "centre_eV": -2.13, "lower_mark_eV": -5.0, "upper_mark_eV": -0.2}, "Pd 4d": {"electrons_per_atom": 9.2, "centre_eV": -3.96, "lower_mark_eV": -5.2, "upper_mark_eV": -2.4}, "Pt 5d": {"electrons_per_atom": 8.9, "centre_eV": -4.4, "lower_mark_eV": -5.7, "upper_mark_eV": -2.6}}, "states_at_the_fermi_level_per_eV_per_atom": 1.15, "mean_states_per_eV_per_atom_in_ranges_from_the_fermi_level": {"−1.5 to 0 eV": 0.72, "−0.3 to 0 eV": 0.98, "0 to 0.3 eV": 1.29, "0 to 1.5 eV": 1.35}, "shares_at_the_fermi_level_percent": {"Ti 3d": 73, "Pd 4d": 11, "Pt 5d": 3, "the rest": 13}, "states_at_the_fermi_level_per_eV_per_atom_of_its_element": {"Ti 3d": 1.68, "Pd 4d": 0.33, "Pt 5d": 0.31}}, "structure": {"cell": {"a": 2.823, "b": 4.712, "c": 9.443}, "sites": [["Ti", "1a", 0, 0, 0], ["Ti", "1c", 0, 0, 0.5], ["Ti", "2r", 0, 0.5, 0.2521], ["Pd", "1f", 0.5, 0.5, 0], ["Pd", "2s", 0.5, 0, 0.2451], ["Pt", "1h", 0.5, 0.5, 0.5]], "relaxed_in": "r²SCAN", "starting_structure": "a calculated one from the Alexandria database"}, "ground_state": {"method": "r²SCAN", "program": "our DFT code", "energy_above_hull_meV_per_atom": 97, "magnetic_order": "ferromagnetic", "kind_of_order_is_decided_in_this_method": false}, "notes_on_the_results": {"notes": ["Within 1.5 eV of the Fermi level the density of states, per eV and atom and averaged over about 0.1 eV, is highest (1.53) at +0.55 eV. Within 1.5 eV of the Fermi level it is lowest (0.46) at the lower end of that range.", "The remaining notes are on the crystal's structure and ground state.", "The magnetic order is undecided, since the lowest states are too close to rank with confidence. DFT often gives a metal weak moments that the real one lacks, so this one's may not be real."]}, "run_times": {"this_property": ["Our DFT code, r²SCAN single point with density of states (8 atoms, 416 k-points, 2,254-point k-mesh for the density of states, spin-polarised): 57 s on 16 vCPUs (AMD EPYC)."]}}